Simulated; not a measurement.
{"formula": "Mn6NiRh5", "space_group": "Immm", "property": "orbital make-up of the electronic states", "method": {"name": "r²SCAN, with Löwdin's projections of the states", "program": "our DFT code", "known_error": "In our tests on 61 crystals, our DFT code and VASP agreed within 0.05 eV on a centre and 1 point on a share nine times in ten, but another choice of orbitals often changes a share by 10 to 60% of itself, and typically moves a centre by 0.1 eV, or by 0.3 for an early metal's d and 0.7 for a metal's p."}, "notes": ["Our DFT code projects the states on free atoms' orbitals, made orthogonal by Löwdin's method, and our own script averages over energy, so counts and shares are approximate.", "A shell's centre is the mean energy of the middle 80% of its filled states, over all its element's atoms, and its marks are the means around their 10% and 90% points. Its count includes its share of the bonds, so a formally empty shell has one too.", "Energies are from the Fermi level, and states are counted down to −12 eV. A shell may have gaps between its marks, so its centre is a mean and needn't be a level. Weight in a distant band can pull a mark far out, and the centre too.", "Densities of states are of both spins, and are converged to about 5%, except beside narrow peaks and in dips. Those at the Fermi level are averaged over about 0.1 eV, so beside a steep edge they take in its tail.", "The rest of the states lies in shells that aren't named, such as most elements' outer s, or in no orbital, as between the atoms. Most metals' empty p shells aren't projected on, so their neighbours' counts and shares take in part of that weight.", "The remaining notes are on the crystal's structure and ground state.", "r²SCAN can give a metal moments that are too large, or that the real one lacks, and can choose the wrong order.", "r²SCAN's large moments on Mn made several metals' volumes over 5% too large in our tests."], "caution": "The crystal's structure or ground state is in some doubt; see the notes after the results.", "values": {"filled_shells": {"Mn 3d": {"electrons_per_atom": 5.5, "centre_eV": -2.57, "lower_mark_eV": -4.5, "upper_mark_eV": -0.8}, "Ni 3d": {"electrons_per_atom": 8.8, "centre_eV": -2.19, "lower_mark_eV": -3.9, "upper_mark_eV": -1.1}, "Rh 4d": {"electrons_per_atom": 8.5, "centre_eV": -2.59, "lower_mark_eV": -4.6, "upper_mark_eV": -0.8}}, "states_at_the_fermi_level_per_eV_per_atom": 0.6, "mean_states_per_eV_per_atom_in_ranges_from_the_fermi_level": {"−1.5 to 0 eV": 1.32, "−0.3 to 0 eV": 0.76, "0 to 0.3 eV": 0.53, "0 to 1.5 eV": 0.37}, "shares_at_the_fermi_level_percent": {"Rh 4d": 47, "Mn 3d": 35, "Ni 3d": 2, "the rest": 16}, "states_at_the_fermi_level_per_eV_per_atom_of_its_element": {"Mn 3d": 0.41, "Ni 3d": 0.14, "Rh 4d": 0.67}}, "structure": {"cell": {"a": 4.258, "b": 6.023, "c": 12.758}, "sites": [["Mn", "4g", 0, 0.2461, 0], ["Mn", "8l", 0, 0.2524, 0.3352], ["Ni", "2b", 0, 0.5, 0.5], ["Rh", "2c", 0.5, 0.5, 0], ["Rh", "4i", 0, 0, 0.1655], ["Rh", "4j", 0.5, 0, 0.3337]], "relaxed_in": "r²SCAN", "starting_structure": "a calculated one from the Alexandria database"}, "ground_state": {"method": "r²SCAN", "program": "our DFT code", "energy_above_hull_meV_per_atom": 0, "magnetic_order": "ferromagnetic", "kind_of_order_is_decided_in_this_method": false}, "notes_on_the_results": {"notes": ["Within 1.5 eV of the Fermi level the density of states, per eV and atom and averaged over about 0.1 eV, is highest (2.52) at the lower end of that range. Within 1.5 eV of the Fermi level it is lowest (0.13) at +0.65 eV.", "The remaining notes are on the crystal's structure and ground state.", "The magnetic order is undecided, since the lowest states are too close to rank with confidence."]}, "run_times": {"this_property": ["Our DFT code, r²SCAN single point with density of states (12 atoms, 9×9×9 k-mesh, 16×16×16 k-mesh for the density of states, spin-polarised): 94 s on 16 vCPUs (AMD EPYC)."]}}